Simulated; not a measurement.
{"formula": "SrAgGa6", "space_group": "P4/mmm", "property": "orbital make-up of the electronic states", "method": {"name": "r²SCAN, with Löwdin's projections of the states", "program": "our DFT code", "known_error": "In our tests on 61 crystals, our DFT code and VASP agreed within 0.05 eV on a centre and 1 point on a share nine times in ten, but another choice of orbitals often changes a share by 10 to 60% of itself, and typically moves a centre by 0.1 eV, or by 0.3 for an early metal's d and 0.7 for a metal's p."}, "notes": ["Our DFT code projects the states on free atoms' orbitals, made orthogonal by Löwdin's method, and our own script averages over energy, so counts and shares are approximate.", "A shell's centre is the mean energy of the middle 80% of its filled states, over all its element's atoms, and its marks are the means around their 10% and 90% points. Its count includes its share of the bonds, so a formally empty shell has one too.", "Energies are from the Fermi level, and states are counted down to −12 eV, or −17 for Ga 4s and Ga 4p. A shell may have gaps between its marks, so its centre is a mean and needn't be a level. Weight in a distant band can pull a mark far out, and the centre too.", "Densities of states are of both spins, and are converged to about 5%, except beside narrow peaks and in dips. Those at the Fermi level are averaged over about 0.1 eV, so beside a steep edge they take in its tail.", "The rest of the states lies in shells that aren't named, such as most elements' outer s, or in no orbital, as between the atoms. Most metals' empty p shells aren't projected on, so their neighbours' counts and shares take in part of that weight.", "The empty d shell of Sr is projected on for the shares, and not for the counts.", "The d shell of Sr is wide enough to take in part of the neighbours' states, so its weight at the Fermi level can be too high."], "structure": {"cell": {"a": 4.548, "c": 7.84}, "sites": [["Sr", "1a", 0, 0, 0], ["Ag", "1b", 0, 0, 0.5], ["Ga", "2h", 0.5, 0.5, 0.1591], ["Ga", "4i", 0, 0.5, 0.3268]], "relaxed_in": "r²SCAN", "starting_structure": "a calculated one from the Open Quantum Materials Database"}, "values": {"filled_shells": {"Ag 4d": {"electrons_per_atom": 9.6, "centre_eV": -5.92, "lower_mark_eV": -7.0, "upper_mark_eV": -4.6}, "Ga 4s": {"electrons_per_atom": 1.1, "centre_eV": -6.52, "lower_mark_eV": -9.6, "upper_mark_eV": -2.1}, "Ga 4p": {"electrons_per_atom": 2.2, "centre_eV": -3.4, "lower_mark_eV": -8.1, "upper_mark_eV": -0.7}}, "states_at_the_fermi_level_per_eV_per_atom": 0.26, "mean_states_per_eV_per_atom_in_ranges_from_the_fermi_level": {"−1.5 to 0 eV": 0.34, "−0.3 to 0 eV": 0.25, "0 to 0.3 eV": 0.29, "0 to 1.5 eV": 0.28}, "shares_at_the_fermi_level_percent": {"Ga 4p": 65, "Ga 4s": 16, "Sr 4d": 14, "Ag 4d": 2, "the rest": 4}, "states_at_the_fermi_level_per_eV_per_atom_of_its_element": {"Sr 4d": 0.29, "Ag 4d": 0.037, "Ga 4s": 0.055, "Ga 4p": 0.22}}, "ground_state": {"method": "r²SCAN", "program": "our DFT code", "energy_above_hull_meV_per_atom": 9, "magnetic_order": "none"}, "notes_on_the_results": {"notes": ["Within 1.5 eV of the Fermi level the density of states, per eV and atom and averaged over about 0.1 eV, is highest (0.45) at the upper end of that range. Within 1.5 eV of the Fermi level it is lowest (0.19) at +0.50 eV."]}, "run_times": {"this_property": ["Our DFT code, r²SCAN single point with density of states, 2 runs (8 atoms, 320 k-points, 2,025-point k-mesh for the density of states): 13 to 21 s each on 16 vCPUs.", "Of these, the runs added for the analysis of the shells (methods run: r²SCAN) used 5.6 vCPU-minutes.", "Of these, the runs added for the analysis of the Fermi level (methods run: r²SCAN) used 3.5 vCPU-minutes.", "A calculation may also rest on runs that weren't added for it."]}}